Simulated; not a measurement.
{"material": "amorphous SiO₂/largely crystalline HfO₂ with an oxide layer of 75% Lu and 25% Sc", "family": "dipole layers between amorphous silica and largely crystalline hafnia", "design": {"dopant": "Sc", "codopant": "Lu", "share": 75}, "added_cations_1e14_per_cm2": {"Lu": 5.44, "Sc": 1.81}, "method": "Learned potentials made this structure. NEP89 quenched the two films, and PET-MAD relaxed them, and then, with every mass set to 25 u, melted the middle of the stack at 5000 K, held it at 3200 K for 4.5 ps, cooled it to 1400 K in 9 ps and then to 100 K, and relaxed it. r²SCAN at 500 eV (PAW, Γ point, dipole correction) then relaxed it for up to 12 steps, towards 0.12 eV/Å. Atoms tagged 0 stayed where the potentials put them, and those tagged 2 moved as one body. The undoped stacks' and crystalline oxides' values were calculated beforehand in the DFT code, with the same PAW files. A threshold shift is the vacuum step of a blank, which is the same stack with a layer of HfO₂, less this stack's.", "check_against_measurements": "This method missed its check: for six elements, differences between mean shifts were 0.32 V off, where 0.25 was allowed and predicting no change gives 0.44. That supports a large change's direction, and not its size. The other quantities are unchecked. No measured shift was compared for Lu. Measured with Sc alone, in other stacks: −0.05 V for a whole film of its oxide, with fixed charge taken out (Adachi et al., ECS Transactions 11(4), 157, 2007).", "limits": "There is no silicon channel, gate metal or fixed charge, and the layer was put at the interface by hand. The potentials have no explicit long-range electrostatics. PET-MAD's energies favour large dipoles more than r²SCAN's do, so it probably exaggerates differences between layers. The slab's free faces can set its gap. The melt's height is fixed by an assumed volume for each oxide, which the added thickness mostly repeats.", "note": "This is one small glass. Its step scatters from glass to glass by 0.6 to 1.2 V, depending on the layer, so only the mean of many is a prediction. A state's shares are as the DFT code divides it among the atoms, and another division would give other shares.", "zero_of_the_shifts": "The blank only adds HfO₂ to HfO₂, which should shift nothing, yet its vacuum step lies 0.26 ± 0.05 V from that of the stack with no layer, for an unknown cause. So the zero of these shifts is unsure by about that much, and those from the blank were mostly more negative than the measured ones. This layer's mean shift is negative from the blank and positive from the stack with no layer, so the calculation doesn't show which way it moves a threshold.", "threshold_shift_of_all_cells_V": {"mean": -0.256, "standard_error": 0.078, "cells": 124, "mean_from_the_stack_with_no_layer": 0.012}, "r2SCAN": {"vacuum_step_hafnia_less_silica_eV": -1.151, "slab_gap_eV": 4.111, "highest_filled_state_shares": {"O": 0.9, "Si": 0.0, "Hf": 0.03, "Sc": 0.0, "Lu": 0.07}, "lowest_empty_state_shares": {"O": 0.18, "Si": 0.02, "Hf": 0.0, "Sc": 0.77, "Lu": 0.04}, "threshold_shift_V": -0.457, "largest_force_left_eV_per_angstrom": 0.05, "dopants": {"Lu": {"effective_coordination_number": 5.05, "oxygen_bond_angstrom": 2.177, "share_of_its_oxygens_on_Si": 0.33, "share_of_its_oxygens_on_Hf": 0.7}, "Sc": {"effective_coordination_number": 3.94, "oxygen_bond_angstrom": 2.062, "share_of_its_oxygens_on_Si": 0.78, "share_of_its_oxygens_on_Hf": 0.44}}, "Si_O_Si_bridges": 39, "oxygens_on_one_Si": 18, "O_O_bonds": 0}, "structure_from_the_learned_potentials": {"cell_angstrom": [10.5, 10.5, 29.0], "elements": "O O O Si O Si O Si O O O Si Si O Si O Si O O Si O O O Si Si O O O Si Si O Si O Si O Si O Si O Si O O Si O Si O O O O Si O O O O O O O O O O Si O Si O Si O O O O O Si O Hf Hf O Hf O O O O O O Hf O Hf Hf O Hf O Hf O O O O O Hf Hf Hf O O Hf O Hf O O O O Hf Hf O O O Hf O O O Hf O O Hf O O O Hf O O O O O O Hf O Hf O O O Hf O O Hf O O Hf O O O O O Sc Lu Lu O O Lu Sc O O O O O O Lu Lu Lu", "tags": "11101001101000111110100100000011100101010110010010110101001111001000111022211212212212111122111211121212112121212212112221222121211121221212122111111111111111111111", "positions_angstrom": [[2.774, 5.566, 9.911], [6.434, 3.841, 14.556], [4.463, 0.264, 9.759], [3.048, 6.274, 8.464], [4.941, 4.013, 9.961], [3.704, 4.766, 5.999], [3.866, 1.414, 7.509], [7.262, 4.548, 13.393], [8.582, 9.252, 11.49], [5.513, 8.206, 5.384], [3.301, 8.746, 12.251], [8.765, 9.824, 6.317], [5.03, 0.634, 8.326], [2.208, 0.648, 5.56], [3.258, 7.664, 13.402], [7.338, 6.213, 13.726], [5.78, 7.546, 8.988], [8.156, 0.838, 9.85], [10.324, 2.957, 11.244], [8.962, 6.721, 6.508], [6.792, 2.123, 18.11], [8.94, 5.704, 7.788], [10.147, 10.12, 5.472], [10.128, 4.168, 12.407], [7.987, 1.631, 8.303], [7.657, 6.452, 5.537], [0.04, 3.918, 8.945], [5.44, 9.821, 7.434], [5.764, 9.775, 5.827], [8.961, 4.293, 8.584], [6.528, 4.499, 11.955], [8.176, 9.668, 9.946], [0.296, 1.317, 9.164], [3.611, 1.467, 5.909], [2.461, 5.691, 5.396], [2.294, 2.918, 12.929], [8.666, 0.412, 7.506], [0.605, 7.812, 14.492], [1.766, 6.825, 7.643], [0.471, 10.161, 9.048], [6.324, 6.992, 7.581], [7.761, 4.37, 9.71], [3.345, 4.102, 10.37], [6.371, 1.542, 8.376], [6.106, 6.777, 5.976], [1.303, 9.824, 10.374], [8.414, 3.063, 7.654], [5.112, 5.533, 5.573], [6.358, 7.405, 16.22], [1.471, 6.856, 6.034], [6.828, 8.78, 9.497], [9.588, 9.302, 9.203], [4.819, 0.511, 5.232], [3.236, 3.835, 11.956], [8.879, 8.308, 6.913], [0.962, 3.805, 13.293], [3.632, 4.993, 7.619], [3.628, 3.132, 5.586], [1.803, 7.03, 13.724], [1.158, 8.384, 15.874], [7.07, 0.198, 14.061], [3.262, 2.721, 14.239], [1.202, 9.896, 5.979], [1.726, 8.403, 5.499], [6.321, 4.801, 10.393], [1.096, 9.805, 7.583], [4.09, 7.516, 8.662], [7.354, 10.024, 5.5], [1.742, 9.438, 18.151], [2.29, 2.954, 9.805], [0.668, 2.739, 9.839], [10.402, 6.494, 5.766], [4.203, 9.344, 23.334], [9.46, 9.339, 23.346], [5.35, 0.59, 23.768], [5.674, 7.554, 18.262], [1.782, 4.16, 20.076], [0.424, 2.338, 21.949], [5.896, 1.005, 13.285], [5.676, 5.842, 21.949], [5.346, 4.093, 23.763], [9.758, 6.928, 14.713], [4.199, 5.84, 23.333], [8.206, 2.339, 21.763], [5.808, 7.551, 14.383], [1.541, 0.59, 22.231], [4.319, 0.719, 19.134], [0.76, 4.234, 18.149], [7.144, 5.906, 18.031], [3.298, 2.349, 19.771], [0.427, 9.34, 21.951], [8.201, 5.842, 21.762], [7.086, 0.51, 20.225], [4.569, 2.983, 16.722], [9.726, 5.661, 18.097], [1.536, 7.589, 22.227], [8.174, 2.109, 19.582], [8.233, 9.254, 19.53], [1.862, 7.672, 20.116], [2.91, 0.595, 23.707], [5.657, 0.525, 17.467], [0.103, 7.585, 23.761], [3.213, 5.894, 19.601], [5.346, 7.591, 23.764], [2.128, 2.485, 18.193], [9.529, 7.63, 20.011], [8.164, 0.591, 23.724], [8.357, 5.976, 19.665], [4.2, 2.34, 23.336], [1.872, 0.634, 20.129], [2.949, 5.837, 21.744], [4.215, 9.042, 17.653], [1.537, 4.088, 22.229], [2.955, 9.351, 21.746], [4.525, 5.924, 18.014], [5.681, 9.343, 21.954], [2.795, 9.581, 16.288], [1.927, 1.433, 12.369], [2.906, 4.092, 23.702], [9.458, 2.336, 23.346], [0.421, 5.838, 21.946], [4.401, 4.002, 19.706], [8.161, 7.591, 23.719], [6.791, 4.091, 22.245], [0.103, 4.087, 23.763], [9.377, 0.335, 19.209], [2.953, 2.338, 21.745], [0.013, 8.88, 13.361], [2.907, 7.592, 23.696], [1.849, 5.971, 18.15], [3.158, 9.359, 19.619], [1.232, 3.845, 16.292], [9.455, 5.837, 23.345], [8.762, 3.902, 13.28], [8.16, 4.09, 23.719], [8.21, 9.348, 21.763], [2.641, 2.462, 16.168], [0.107, 0.588, 23.766], [6.679, 9.449, 18.165], [6.795, 0.592, 22.248], [9.032, 8.349, 17.634], [5.68, 2.341, 21.955], [6.79, 7.592, 22.246], [4.45, 6.576, 13.284], [3.845, 8.447, 14.804], [7.402, 4.071, 19.994], [9.938, 5.691, 11.893], [6.952, 9.051, 13.829], [5.309, 2.22, 14.74], [8.948, 7.367, 12.667], [3.068, 10.471, 11.232], [6.959, 7.505, 20.012], [9.89, 2.793, 18.66], [5.782, 4.142, 18.092], [9.953, 0.04, 12.421], [6.08, 6.397, 10.125], [4.104, 0.637, 16.023], [1.531, 0.752, 16.239], [4.343, 7.697, 19.843], [6.708, 0.667, 15.627], [8.59, 0.59, 13.612], [0.657, 0.875, 18.301], [8.449, 6.78, 16.473], [0.48, 7.624, 18.406]]}, "structure_after_r2SCAN": {"cell_angstrom": [10.5, 10.5, 29.0], "elements": "O O O Si O Si O Si O O O Si Si O Si O Si O O Si O O O Si Si O O O Si Si O Si O Si O Si O Si O Si O O Si O Si O O O O Si O O O O O O O O O O Si O Si O Si O O O O O Si O Hf Hf O Hf O O O O O O Hf O Hf Hf O Hf O Hf O O O O O Hf Hf Hf O O Hf O Hf O O O O Hf Hf O O O Hf O O O Hf O O Hf O O O Hf O O O O O O Hf O Hf O O O Hf O O Hf O O Hf O O O O O Sc Lu Lu O O Lu Sc O O O O O O Lu Lu Lu", "tags": "11101001101000111110100100000011100101010110010010110101001111001000111022211212212212111122111211121212112121212212112221222121211121221212122111111111111111111111", "positions_angstrom": [[2.799, 5.548, 9.915], [6.672, 3.941, 14.571], [4.498, 0.241, 9.759], [3.048, 6.274, 8.464], [4.982, 3.998, 9.981], [3.704, 4.766, 5.999], [3.866, 1.414, 7.509], [7.456, 4.586, 13.339], [8.779, 9.274, 11.498], [5.513, 8.206, 5.384], [3.503, 8.79, 12.282], [8.765, 9.824, 6.317], [5.03, 0.634, 8.326], [2.208, 0.648, 5.56], [3.632, 7.666, 13.392], [7.661, 6.238, 13.612], [5.803, 7.549, 9.0], [8.184, 0.847, 9.844], [10.51, 2.92, 11.25], [8.962, 6.721, 6.508], [7.259, 2.055, 18.147], [8.94, 5.704, 7.788], [10.147, 10.12, 5.472], [10.319, 4.115, 12.416], [7.987, 1.631, 8.303], [7.657, 6.452, 5.537], [0.04, 3.918, 8.945], [5.44, 9.821, 7.434], [5.764, 9.775, 5.827], [8.961, 4.293, 8.584], [6.604, 4.503, 11.969], [8.238, 9.677, 9.992], [0.33, 1.339, 9.093], [3.611, 1.467, 5.909], [2.461, 5.691, 5.396], [2.414, 2.839, 12.993], [8.666, 0.412, 7.506], [0.997, 7.804, 14.455], [1.766, 6.825, 7.643], [0.462, 10.188, 9.035], [6.324, 6.992, 7.581], [7.788, 4.375, 9.723], [3.383, 4.079, 10.353], [6.371, 1.542, 8.376], [6.106, 6.777, 5.976], [1.248, 9.917, 10.431], [8.414, 3.063, 7.654], [5.112, 5.533, 5.573], [6.808, 7.359, 16.208], [1.471, 6.856, 6.034], [6.877, 8.772, 9.535], [9.606, 9.307, 9.165], [4.819, 0.511, 5.232], [3.26, 3.74, 11.926], [8.879, 8.308, 6.913], [1.089, 3.716, 13.382], [3.632, 4.993, 7.619], [3.628, 3.132, 5.586], [2.206, 6.976, 13.744], [1.567, 8.392, 15.829], [7.535, 0.243, 14.089], [3.505, 2.61, 14.205], [1.202, 9.896, 5.979], [1.726, 8.403, 5.499], [6.352, 4.802, 10.413], [1.096, 9.805, 7.583], [4.09, 7.516, 8.662], [7.354, 10.024, 5.5], [2.223, 9.344, 18.188], [2.353, 2.939, 9.73], [0.733, 2.743, 9.786], [10.402, 6.494, 5.766], [4.765, 9.255, 23.374], [10.022, 9.25, 23.386], [5.912, 0.502, 23.808], [6.159, 7.494, 18.274], [2.315, 4.069, 20.118], [0.986, 2.25, 21.989], [6.39, 1.076, 13.302], [6.237, 5.754, 21.989], [5.908, 4.005, 23.803], [10.139, 6.933, 14.687], [4.761, 5.752, 23.373], [8.768, 2.25, 21.803], [6.21, 7.582, 14.383], [2.103, 0.502, 22.271], [4.808, 0.65, 19.138], [1.238, 4.15, 18.19], [7.625, 5.84, 18.036], [3.804, 2.278, 19.804], [0.988, 9.252, 21.991], [8.763, 5.754, 21.802], [7.594, 0.424, 20.261], [4.999, 2.966, 16.673], [10.209, 5.583, 18.118], [2.098, 7.501, 22.267], [8.658, 2.037, 19.625], [8.727, 9.177, 19.558], [2.387, 7.583, 20.152], [3.472, 0.507, 23.746], [6.145, 0.462, 17.475], [0.665, 7.496, 23.801], [3.725, 5.811, 19.633], [5.907, 7.502, 23.804], [2.616, 2.415, 18.228], [10.035, 7.534, 20.055], [8.726, 0.502, 23.764], [8.841, 5.899, 19.691], [4.762, 2.252, 23.376], [2.398, 0.548, 20.167], [3.511, 5.748, 21.784], [4.684, 8.954, 17.658], [2.099, 4.0, 22.269], [3.517, 9.263, 21.786], [5.009, 5.864, 18.034], [6.243, 9.255, 21.994], [3.237, 9.527, 16.315], [1.961, 1.341, 12.474], [3.468, 4.003, 23.742], [10.02, 2.248, 23.386], [0.983, 5.749, 21.986], [4.921, 3.911, 19.693], [8.722, 7.503, 23.759], [7.353, 4.003, 22.285], [0.665, 3.999, 23.803], [9.865, 0.26, 19.256], [3.515, 2.25, 21.785], [0.416, 8.845, 13.291], [3.469, 7.504, 23.736], [2.345, 5.876, 18.195], [3.67, 9.277, 19.643], [1.653, 3.755, 16.332], [10.017, 5.748, 23.385], [8.908, 3.86, 13.196], [8.722, 4.001, 23.759], [8.772, 9.26, 21.803], [3.066, 2.384, 16.203], [0.669, 0.499, 23.806], [7.157, 9.393, 18.189], [7.357, 0.503, 22.288], [9.506, 8.283, 17.691], [6.242, 2.252, 21.995], [7.352, 7.503, 22.286], [4.87, 6.663, 13.181], [4.244, 8.434, 14.79], [7.915, 3.999, 20.039], [10.218, 5.64, 11.897], [7.339, 9.1, 13.898], [5.67, 2.23, 14.719], [9.299, 7.375, 12.636], [3.116, 10.459, 11.227], [7.466, 7.425, 20.032], [10.384, 2.72, 18.745], [6.261, 4.074, 18.048], [10.361, 0.04, 12.376], [6.087, 6.384, 10.114], [4.542, 0.59, 16.056], [1.969, 0.679, 16.296], [4.862, 7.626, 19.869], [7.164, 0.693, 15.649], [9.06, 0.592, 13.648], [1.146, 0.791, 18.363], [8.914, 6.755, 16.498], [0.978, 7.528, 18.464]]}, "run_times": ["melt and quench of 2 cells with the learned potential PET-MAD, 64 runs (164 atoms): 2,024 to 5,140 s each on 4 vCPUs (AMD EPYC, Intel Xeon).", "r²SCAN relaxation, 128 runs (164 atoms): 130 to 1,020 s each on 16 vCPUs (AMD EPYC, Intel Xeon).", "HSE06 single point, 4 runs (164 atoms): 425 to 596 s each on 16 vCPUs (AMD EPYC)."]}